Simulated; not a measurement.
{"formula": "MnAu2", "space_group": "I4/mmm", "property": "orbital make-up of the electronic states", "method": {"name": "r²SCAN, with Löwdin's projections of the states", "program": "our DFT code", "known_error": "In our tests on 61 crystals, our DFT code and VASP agreed within 0.05 eV on a centre and 1 point on a share nine times in ten, but another choice of orbitals often changes a share by 10 to 60% of itself, and typically moves a centre by 0.1 eV, or by 0.3 for an early metal's d and 0.7 for a metal's p."}, "notes": ["Our DFT code projects the states on free atoms' orbitals, made orthogonal by Löwdin's method, and our own script averages over energy, so counts and shares are approximate.", "A shell's centre is the mean energy of the middle 80% of its filled states, over all its element's atoms, and its marks are the means around their 10% and 90% points. Its count includes its share of the bonds, so a formally empty shell has one too.", "Energies are from the Fermi level, and states are counted down to −12 eV. A shell may have gaps between its marks, so its centre is a mean and needn't be a level. Weight in a distant band can pull a mark far out, and the centre too.", "Densities of states are of both spins, and are converged to about 5%, except beside narrow peaks and in dips. Those at the Fermi level are averaged over about 0.1 eV, so beside a steep edge they take in its tail.", "These states are calculated without spin–orbit coupling, which would split Au 5d.", "The remaining notes are on the crystal's structure and ground state.", "r²SCAN can give a metal moments that are too large, or that the real one lacks, and can choose the wrong order.", "r²SCAN's large moments on Mn made several metals' volumes over 5% too large in our tests."], "caution": "Some of these results are doubtful; see the notes after them.", "structure": {"cell": {"a": 3.387, "c": 8.754}, "sites": [["Mn", "2a", 0, 0, 0], ["Au", "4e", 0, 0, 0.3396]], "relaxed_in": "r²SCAN", "starting_structure": "a calculated one from the Materials Project"}, "values": {"filled_shells": {"Mn 3d": {"electrons_per_atom": 5.5, "centre_eV": -3.18, "lower_mark_eV": -5.4, "upper_mark_eV": -1.6}, "Au 5d": {"electrons_per_atom": 9.7, "centre_eV": -4.71, "lower_mark_eV": -6.4, "upper_mark_eV": -2.8}}, "states_at_the_fermi_level_per_eV_per_atom": 0.32, "mean_states_per_eV_per_atom_in_ranges_from_the_fermi_level": {"−1.5 to 0 eV": 0.33, "−0.3 to 0 eV": 0.37, "0 to 0.3 eV": 0.27, "0 to 1.5 eV": 0.27}, "shares_at_the_fermi_level_percent": {"Mn 3d": 29, "Au 5d": 10, "the rest": 61}, "states_at_the_fermi_level_per_eV_per_atom_of_its_element": {"Mn 3d": 0.28, "Au 5d": 0.049}}, "ground_state": {"method": "r²SCAN", "program": "our DFT code", "energy_above_hull_meV_per_atom": 0, "magnetic_order": "ferromagnetic", "kind_of_order_is_decided_in_this_method": false}, "notes_on_the_results": {"notes": ["Within 1.5 eV of the Fermi level the density of states, per eV and atom and averaged over about 0.1 eV, is highest (0.48) at the upper end of that range. Within 1.5 eV of the Fermi level it is lowest (0.24) at +0.85 eV.", "The rest of the states lies in shells that aren't named, such as most elements' outer s, or in no orbital, as between the atoms. At the Fermi level it is so large that the named shells are a poor description. Most metals' empty p shells aren't projected on, so their neighbours' counts and shares take in part of that weight.", "The remaining notes are on the crystal's structure and ground state.", "The magnetic order is undecided, since the lowest states are too close to rank with confidence."]}, "run_times": {"this_property": ["Our DFT code, r²SCAN single point with density of states (3 atoms, 11×11×11 k-mesh, 21×21×21 k-mesh for the density of states, spin-polarised): 19 s on 16 vCPUs (AMD EPYC)."]}}